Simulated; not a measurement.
{"formula": "Mg2Sn", "space_group": "Fm-3m", "property": "point defect", "of": {"defect": "Li on Mg's site"}, "method": {"name": "DD-RSH-CAM supercell at one k-point, with the atoms held where r²SCAN left them after a search in PBEsol, and corrected for its size", "program": "VASP 6.6.1, with our DFT code for the band gap and the permittivities, and pydefect 0.10.1 for the correction", "known_error": "Four deep acceptors' levels were 0.4 to 1.2 eV deeper than measured."}, "notes": ["Charges from +1 to −1 were calculated, in a supercell of 48 atoms whose images lie 11.7 Å apart. There, at one mean-value k-point, away from Γ, VASP relaxed eight defect structures with PBEsol, and then, with r²SCAN, the best at each charge that the defect held. A relaxation stops, often at its first step in the second functional, once it is predicted to gain under 4 meV more in the first or 8 meV in the second, and that gain is counted. One that runs out of steps may have up to 50 meV left. The size correction (after Kumagai and Oba) uses a static permittivity of 22.", "Only the nearest neighbours are listed, so longer bonds may be left out.", "The values leave out spin–orbit coupling.", "The remaining notes are on the crystal's structure and ground state.", "With spin–orbit coupling a gap in r²SCAN is usually too narrow, so it needn't be nearer the real one than the gap without."], "caution": "Some of these results are doubtful; see the notes after them.", "structure": {"cell": {"a": 6.76}, "sites": [["Mg", "8c", 0.25, 0.25, 0.25], ["Sn", "4a", 0, 0, 0]], "relaxed_in": "r²SCAN", "starting_structure": "a measured one from the Crystallography Open Database"}, "values": {"host_band_gap_eV": 0.09, "stable_charges": [0, -1], "transition_levels": [{"charges": "0/-1", "above_valence_band_eV": 0.01, "below_conduction_band_eV": 0.07, "kind": "shallow acceptor"}]}, "ground_state": {"method": "r²SCAN", "program": "our DFT code", "energy_above_hull_meV_per_atom": 0, "magnetic_order": "none"}, "notes_on_the_results": {"notes": ["VASP then ran DD-RSH-CAM on two of the defect's structures and on the perfect cell, with the atoms held. Those are the states that were stable in r²SCAN or might become so, and the hybrid hasn't tested any other charge. The valence-band top is the perfect cell's highest level, moved by r²SCAN's step from its k-point to the true top, and the gap of 0.1 eV is DD-RSH-CAM's by our DFT code. DD-RSH-CAM's share of exact exchange falls from 100% at short range to 7% at long range, which is the inverse of the crystal's electronic permittivity, and is half way between at 0.4 Å.", "As the Fermi level rises through the gap, the defect's charge goes from 0 to −1. (0/−1) is shallow: no deeper state of its hole was found, and a hydrogen-like model with a calculated band mass of 0.5 free-electron masses binds it by roughly 0.014 eV. No positive state was found to be stable in the gap.", "Counting from the valence-band top, the study from r²SCAN's energies, in HSE06's gap of 0.2 eV, has (0/−1) shallow, about 0.014 eV from the valence-band top by a hydrogen-like model.", "At a charge of −1, it has 4 Sn at 2.92 Å and 6 Mg at 3.34 Å, where Mg had 4 Sn at 2.93 Å and 6 Mg at 3.38 Å.", "In DD-RSH-CAM some of the charge is in a band at a charge of 0, so that state is left out.", "These further numbers aren't settled. A state at a charge of 0 isn't counted, since some of the charge is in a band. If it is counted, then by DD-RSH-CAM's own states, at 0 and −1, (0/−1) lies 0.29 eV inside the valence band. The energy of so spread a hole depends on the cell. At its one k-point, the perfect crystal's highest filled level lies 0.54 eV below the valence-band top, and the hole gains up to 0.12 eV by exchange with itself.", "A shallow level's depth isn't the hybrid's own, since the model takes its mass and permittivity from the study in r²SCAN. The level (0/−1) lies so near the conduction-band bottom that the charge −1 may not be stable.", "The remaining notes are on the crystal's structure and ground state.", "In r²SCAN, a gap as narrow as this crystal's is often half the real one, or less."]}, "run_times": {"this_property": ["Our DFT code, r²SCAN DFPT permittivity and Born charges with their ground state (3 atoms, 6×6×6 k-mesh, 11×11×11 k-mesh for the density and further k-points of its own for the field's response): 44 s on 4 vCPUs (Intel Xeon Platinum 8259CL).", "Our DFT code, RPA@r²SCAN dielectric matrix at one q-point with its ground state (3 atoms, 2×2×2 k-mesh, 693 empty bands, 150 eV screening cutoff): 9 s on 4 vCPUs (Intel Xeon).", "Our DFT code, DD-RSH-CAM single point (3 atoms, 6×6×6 k-mesh): 15 s on 16 vCPUs (Intel Xeon).", "Our DFT code, DD-RSH-CAM's screened stand-in single point with band energies (3 atoms, 6×6×6 k-mesh, bands at 2 k-points): 17 s on 16 vCPUs (Intel Xeon).", "Our DFT code, r²SCAN single point (3 atoms, 5×5×5 k-mesh): 3 s on 4 vCPUs (Intel Xeon 6975P-C).", "Our DFT code, HSE06 single point with band energies (3 atoms, 6×6×6 k-mesh, bands at 2 k-points): 15 s on 16 vCPUs (Intel Xeon).", "Our DFT code, r²SCAN single point with band energies (3 atoms, 6×6×6 k-mesh, bands at 4 k-points): 3 s on 4 vCPUs (AMD EPYC).", "Our DFT code, r²SCAN DFPT Γ-point phonons, permittivity and Born charges with their ground state (3 atoms, 6×6×6 k-mesh, 9×9×9 k-mesh for the density and further k-points of its own for the field's response): 38 s on 4 vCPUs (AMD EPYC).", "pydefect, finite-size charge corrections, 8 runs: 1 to 3 s each on 4 vCPUs (AMD EPYC), summing to 17 s.", "Its runs, timed or not, include those on the perfect crystal, and the semilocal search for the defect's structures."]}}